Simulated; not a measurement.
{"formula": "La2Pt3GaGe4", "space_group": "P-4m2", "property": "Bader charges", "method": {"name": "r²SCAN, with Bader's analysis of the density", "program": "our DFT code", "known_error": "In our tests on over 100 crystals, our DFT code's and VASP's mean charges of an element differed by 0.01 e in the median, and by about 0.3 e at most, in perchlorates, where our DFT code's match a calculation with all the electrons."}, "notes": ["Sites are numbered by element in the order of the structure's list, and are given only where an element's atoms differ by 0.05 e or more.", "A Bader charge is not an oxidation state: in a salt it's usually smaller, and in an alloy it also counts how the atoms share the space.", "Our own script averages the atoms' charges, and gives any maximum of the density on a bond between two like atoms of a non-metal or metalloid to those atoms.", "Electrons between the atoms, as in an electride, count as an atom's unless the density has a maximum there.", "The values leave out spin–orbit coupling."], "values": {"mean_charges_e": {"La": 1.62, "Pt": -1.24, "Ga": 0.11, "Ge": 0.09}, "charges_of_unlike_sites_e": {"Pt1": -1.13, "Pt2": -1.29, "Ge1": 0.3, "Ge2": 0.31, "Ge3": -0.12}, "mean_basin_volumes_Å3": {"La": 21.4, "Pt": 23.5, "Ga": 16.8, "Ge": 16.6}}, "structure": {"cell": {"a": 4.383, "c": 10.218}, "sites": [["La", "2g", 0, 0.5, 0.2534], ["Pt", "1a", 0, 0, 0], ["Pt", "2g", 0, 0.5, 0.6202], ["Ga", "1b", 0.5, 0.5, 0], ["Ge", "1c", 0.5, 0.5, 0.5], ["Ge", "1d", 0, 0, 0.5], ["Ge", "2g", 0, 0.5, 0.8629]], "relaxed_in": "r²SCAN", "starting_structure": "a calculated one from the Alexandria database"}, "ground_state": {"method": "r²SCAN", "program": "our DFT code", "energy_above_hull_meV_per_atom": 13, "magnetic_order": "none"}, "run_times": {"this_property": ["Our DFT code, r²SCAN single point with Bader charges (10 atoms, 432 k-points): 41 s on 4 vCPUs (AMD EPYC)."]}}